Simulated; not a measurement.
{"material": "YIn on GaAs(110)", "family": "metallic compounds on III–V and II–VI semiconductors", "design": {"semiconductor": "GaAs", "face": "(110)", "contact": "YIn"}, "name": "YIn on GaAs(110)", "semiconductor": "GaAs", "semiconductor_face": "(110)", "contact": "YIn", "contact_structure": "relaxed from COD 1539397", "contact_space_group": "Pm-3m", "spin": "none, so any magnetic order is left out", "terminating_element": null, "segregated_element": null, "method": "Periodic cells of alternating semiconductor and contact, each with two interfaces and its own orientation of the contact, which takes the strain. The learned potential PET-MAD chose each cell's endings and arrangement. Our DFT code then relaxed all but the semiconductor's middle in r²SCAN (PAW, 480 eV). A barrier joins r²SCAN's Fermi level to the bulk's HSE06 band edges through the electrostatic potential in that middle, with spin–orbit coupling in the valence edge. It and the interface energy are means of the cell's two interfaces. The interface energy is against the bulk semiconductor and the strained contact, whose strain energy is the learned potential's, at the chemical potentials given, which are in the middle of any range that is left free, and against the pure element for any added atoms. That with no reservoir has each cell at the potentials that favour it least, of those that the two crystals allow. A relaxation has settled once its forces are under 0.12 eV/Å and the next step promises under 0.03 eV, or once they are under 0.35 eV/Å and two steps have gained under 0.03 eV.", "check_against_measurements": {"summary": "This method failed its comparison with measurements on such contacts. Against 47 published barriers of cleanly laid contacts on III–V crystals, nearly all pure metals and two on an antimony-covered face, it was 0.30 eV off (root mean square), and 0.19 eV too low on average. The difference between two contacts on one crystal was 0.22 eV off, which is worse than the 0.17 eV of predicting none, though the difference between two semiconductors under one metal did beat that. These compounds, the ordered alloys and interface energies are unchecked. So these values are this method's, and aren't known to be a real contact's.", "properties": {}}, "notes": ["arsenic's chemical potential is against its layers as r²SCAN relaxed them, which lie much further apart than in grey arsenic", "every interface is clean and at 0 K; the search lets the outer 3 to 4 Å of each crystal mix, which for a reactive metal can take up most or all of the contact, as that may be only 11 Å thick", "the search is short and can miss the lowest arrangement, and the barriers have no image lowering or band bending", "the k-mesh is shifted to leave out the zone's centre, so states at a band's very edge aren't sampled; a negative barrier means that the Fermi level lies in the band, and its size is rough", "VASP supplied the band edges' small steps from the k-mesh to the true extrema, and the spin–orbit shift"], "caution": "Some of these results are doubtful; see the notes after them.", "electron_barrier_eV": 0.46, "hole_barrier_eV": 0.76, "hse06_band_gap_eV": 1.23, "interface_energy_J_per_m2": -0.73, "interface_energy_with_no_reservoir_J_per_m2": -0.08, "values_are": "means over the cells", "cells_without_a_result": 0, "barrier_standard_error_eV": 0.1, "barrier_standard_error_is": "from these cells' scatter", "chemical_potentials_against_the_elements_eV": {"Ga": -0.45, "As": -0.45, "Y": -0.62, "In": -0.62}, "cells": [{"contact_face": "(100)", "contact_strains_percent": [6.8, 0.7], "area_angstrom2": 90.9, "formula": "As52Ga47In24Y32", "electron_barrier_eV": 0.5, "hole_barrier_eV": 0.73, "interface_energy_J_per_m2": -0.76, "depth_of_the_deepest_atom_whose_bonding_differs_from_the_bulks_angstrom": 4.0, "k_mesh": [4, 2, 1], "largest_force_eV_per_angstrom": 0.066, "relaxation_settled": true, "thickest_mixed_layer_angstrom": 2.3, "contact_atoms": 56, "contact_atoms_over_3.6_angstrom_from_the_semiconductors": 32, "structure_from_the_learned_potential": {"lattice_angstrom": [[8.019, 0.0, 0.0], [0.0, 11.341, 0.0], [3.825, 2.201, 41.671]], "species": ["In", "In", "In", "In", "In", "In", "Y", "Y", "Y", "Y", "As", "As", "As", "Y", "Y", "As", "As", "Ga", "Ga", "Y", "As", "As", "As", "As", "Ga", "Ga", "Ga", "Ga", "Ga", "Ga", "Ga", "Ga", "As", "As", "As", "As", "Ga", "As", "Ga", "As", "Ga", "As", "Ga", "As", "Ga", "As", "Ga", "As", "Ga", "As", "Ga", "As", "Ga", "As", "Ga", "As", "Ga", "As", "Ga", "As", "Ga", "As", "Ga", "As", "Ga", "As", "Ga", "As", "Ga", "As", "Ga", "As", "Ga", "As", "Ga", "As", "Ga", "As", "Ga", "As", "Ga", "As", "Ga", "As", "Ga", "As", "Ga", "As", "Ga", "As", "Ga", "As", "As", "As", "As", "Ga", "Ga", "Ga", "As", "Ga", "Ga", "Ga", "As", "As", "As", "Y", "Ga", "Y", "Ga", "Ga", "As", "As", "As", "As", "Y", "Y", "Y", "Y", "Y", "In", "In", "In", "In", "In", "In", "Y", "Y", "Y", "Y", "Y", "Y", "In", "In", "In", "In", "In", "In", "Y", "Y", "Y", "Y", "Y", "Y", "In", "In", "In", "In", "In", "In", "Y", "Y", "Y", "Y", "Y", "Y"], "cartesian_positions_angstrom": [[0.253, 8.529, -16.13], [4.281, 1.15, -16.108], [0.294, 1.201, -16.037], [4.238, 4.553, -15.78], [0.334, 4.645, -15.811], [4.323, 8.473, -15.86], [2.249, 10.473, -14.397], [6.331, 10.53, -14.303], [6.335, 6.52, -13.771], [2.283, 6.733, -13.321], [4.271, 0.89, -13.385], [0.33, 0.874, -13.276], [0.196, 8.612, -13.246], [6.298, 2.76, -12.708], [2.271, 2.745, -12.528], [0.273, 4.807, -12.533], [4.299, 4.851, -12.546], [4.189, 9.885, -12.2], [6.531, 9.375, -11.431], [1.531, 9.838, -10.954], [2.104, 7.149, -10.16], [6.168, 7.238, -10.117], [1.778, 1.369, -10.058], [5.737, 1.687, -10.061], [4.151, 5.774, -10.155], [0.1, 5.71, -10.135], [3.958, 11.345, -10.043], [7.475, 11.414, -9.946], [1.974, 2.798, -8.046], [6.053, 8.481, -7.995], [2.078, 8.47, -8.004], [5.972, 2.909, -7.971], [3.977, 4.31, -8.101], [-0.003, 4.276, -8.087], [4.045, 9.93, -8.014], [0.014, 9.914, -7.989], [0.0, 0.0, -6.015], [6.015, 7.088, -6.015], [0.0, 5.671, -6.015], [6.015, 1.418, -6.015], [4.01, 0.0, -6.015], [2.005, 7.088, -6.015], [4.01, 5.671, -6.015], [2.005, 1.418, -6.015], [2.005, 2.835, -4.01], [0.0, 9.924, -4.01], [2.005, 8.506, -4.01], [0.0, 4.253, -4.01], [6.015, 2.835, -4.01], [4.01, 9.924, -4.01], [6.015, 8.506, -4.01], [4.01, 4.253, -4.01], [4.01, 5.671, -2.005], [2.005, 1.418, -2.005], [4.01, 11.341, -2.005], [2.005, 7.088, -2.005], [8.019, 5.671, -2.005], [6.015, 1.418, -2.005], [8.019, 11.341, -2.005], [6.015, 7.088, -2.005], [6.015, 8.506, 0.0], [4.01, 4.253, 0.0], [6.015, 2.835, 0.0], [4.01, 9.924, 0.0], [2.005, 8.506, 0.0], [0.0, 4.253, 0.0], [2.005, 2.835, 0.0], [0.0, 9.924, 0.0], [0.0, 0.0, 2.005], [6.015, 7.088, 2.005], [0.0, 5.671, 2.005], [6.015, 1.418, 2.005], [4.01, 0.0, 2.005], [2.005, 7.088, 2.005], [4.01, 5.671, 2.005], [2.005, 1.418, 2.005], [2.005, 2.835, 4.01], [0.0, 9.924, 4.01], [2.005, 8.506, 4.01], [0.0, 4.253, 4.01], [6.015, 2.835, 4.01], [4.01, 9.924, 4.01], [6.015, 8.506, 4.01], [4.01, 4.253, 4.01], [4.01, 5.671, 6.015], [2.005, 1.418, 6.015], [4.01, 0.0, 6.015], [2.005, 7.088, 6.015], [0.0, 5.671, 6.015], [6.015, 1.418, 6.015], [0.0, 0.0, 6.015], [6.015, 7.088, 6.015], [3.914, 9.984, 7.992], [8.008, 9.784, 7.985], [3.99, 4.369, 8.13], [5.93, 2.884, 7.902], [5.82, 8.51, 7.995], [2.036, 2.876, 8.008], [8.006, 4.366, 8.136], [2.134, 8.32, 8.157], [8.003, 11.436, 9.838], [3.936, 11.456, 9.966], [5.982, 1.493, 9.913], [1.927, 1.526, 10.048], [5.304, 7.387, 10.157], [8.047, 8.023, 10.273], [1.192, 5.065, 10.34], [5.801, 4.581, 10.504], [2.84, 7.352, 10.613], [0.111, 3.451, 11.966], [7.923, 10.32, 12.105], [3.993, 10.516, 12.302], [4.117, 3.259, 12.366], [7.684, 6.169, 12.486], [6.064, 1.254, 12.774], [2.102, 1.299, 12.917], [5.821, 8.4, 12.966], [2.379, 5.28, 13.047], [1.981, 8.786, 13.298], [0.151, 3.234, 14.872], [4.213, 3.204, 15.048], [8.043, 10.823, 15.064], [4.149, 10.83, 15.15], [0.082, 6.831, 15.18], [4.074, 6.93, 15.199], [2.095, 4.962, 16.84], [2.083, 1.307, 16.827], [2.016, 8.952, 16.839], [6.113, 5.013, 16.861], [6.174, 1.391, 16.8], [6.15, 8.857, 16.763], [4.083, 7.033, 18.472], [4.1, 3.107, 18.747], [4.142, 10.782, 18.597], [0.103, 6.964, 18.621], [0.109, 3.198, 18.757], [0.058, 10.776, 18.628], [2.167, 5.191, 20.389], [2.072, 1.192, 20.44], [2.108, 8.867, 20.359], [6.039, 5.173, 20.372], [6.136, 1.227, 20.467], [6.098, 8.842, 20.36], [4.118, 7.127, 22.248], [4.091, 3.209, 22.052], [4.109, 10.584, 22.213], [0.092, 7.046, 22.171], [0.109, 3.282, 22.027], [0.088, 10.584, 22.263], [2.115, 5.147, 23.958], [2.073, 1.329, 23.866], [2.064, 8.756, 24.124], [6.099, 5.131, 23.902], [6.117, 1.321, 23.869], [6.156, 8.796, 24.191]]}, "structure_relaxed_in_r2scan": {"lattice_angstrom": [[8.019, 0.0, 0.0], [0.0, 11.341, 0.0], [3.825, 2.196, 41.666]], "species": ["In", "In", "In", "In", "In", "In", "Y", "Y", "Y", "Y", "As", "As", "As", "Y", "Y", "As", "As", "Ga", "Ga", "Y", "As", "As", "As", "As", "Ga", "Ga", "Ga", "Ga", "Ga", "Ga", "Ga", "Ga", "As", "As", "As", "As", "Ga", "As", "Ga", "As", "Ga", "As", "Ga", "As", "Ga", "As", "Ga", "As", "Ga", "As", "Ga", "As", "Ga", "As", "Ga", "As", "Ga", "As", "Ga", "As", "Ga", "As", "Ga", "As", "Ga", "As", "Ga", "As", "Ga", "As", "Ga", "As", "Ga", "As", "Ga", "As", "Ga", "As", "Ga", "As", "Ga", "As", "Ga", "As", "Ga", "As", "Ga", "As", "Ga", "As", "Ga", "As", "As", "As", "As", "Ga", "Ga", "Ga", "As", "Ga", "Ga", "Ga", "As", "As", "As", "Y", "Ga", "Y", "Ga", "Ga", "As", "As", "As", "As", "Y", "Y", "Y", "Y", "Y", "In", "In", "In", "In", "In", "In", "Y", "Y", "Y", "Y", "Y", "Y", "In", "In", "In", "In", "In", "In", "Y", "Y", "Y", "Y", "Y", "Y", "In", "In", "In", "In", "In", "In", "Y", "Y", "Y", "Y", "Y", "Y"], "cartesian_positions_angstrom": [[0.252, 8.568, -16.176], [4.28, 1.167, -16.047], [0.286, 1.17, -16.01], [4.229, 4.6, -15.793], [0.351, 4.661, -15.831], [4.317, 8.447, -15.843], [2.245, 10.432, -14.378], [6.316, 10.473, -14.302], [6.348, 6.475, -13.826], [2.256, 6.67, -13.437], [4.255, 0.819, -13.328], [0.305, 0.822, -13.245], [0.184, 8.576, -13.247], [6.272, 2.754, -12.802], [2.244, 2.746, -12.638], [0.243, 4.805, -12.453], [4.277, 4.869, -12.494], [4.203, 9.82, -12.165], [6.549, 9.347, -11.442], [1.576, 9.782, -10.991], [2.118, 7.14, -10.115], [6.167, 7.247, -10.075], [1.787, 1.395, -10.088], [5.768, 1.688, -10.099], [4.16, 5.768, -10.136], [0.105, 5.728, -10.099], [3.96, 11.37, -10.059], [7.528, 11.431, -9.974], [1.976, 2.799, -8.061], [6.043, 8.504, -7.987], [2.066, 8.484, -7.997], [5.979, 2.898, -7.996], [3.982, 4.306, -8.088], [-0.001, 4.278, -8.071], [4.038, 9.948, -8.006], [0.013, 9.932, -7.994], [0.0, 0.0, -6.015], [6.015, 7.088, -6.015], [0.0, 5.671, -6.015], [6.015, 1.418, -6.015], [4.01, 0.0, -6.015], [2.005, 7.088, -6.015], [4.01, 5.671, -6.015], [2.005, 1.418, -6.015], [2.005, 2.835, -4.01], [0.0, 9.924, -4.01], [2.005, 8.506, -4.01], [0.0, 4.253, -4.01], [6.015, 2.835, -4.01], [4.01, 9.924, -4.01], [6.015, 8.506, -4.01], [4.01, 4.253, -4.01], [4.01, 5.671, -2.005], [2.005, 1.418, -2.005], [4.01, 11.341, -2.005], [2.005, 7.088, -2.005], [8.019, 5.671, -2.005], [6.015, 1.418, -2.005], [8.019, 11.341, -2.005], [6.015, 7.088, -2.005], [6.015, 8.506, 0.0], [4.01, 4.253, 0.0], [6.015, 2.835, 0.0], [4.01, 9.924, 0.0], [2.005, 8.506, 0.0], [0.0, 4.253, 0.0], [2.005, 2.835, 0.0], [0.0, 9.924, 0.0], [0.0, 0.0, 2.005], [6.015, 7.088, 2.005], [0.0, 5.671, 2.005], [6.015, 1.418, 2.005], [4.01, 0.0, 2.005], [2.005, 7.088, 2.005], [4.01, 5.671, 2.005], [2.005, 1.418, 2.005], [2.005, 2.835, 4.01], [0.0, 9.924, 4.01], [2.005, 8.506, 4.01], [0.0, 4.253, 4.01], [6.015, 2.835, 4.01], [4.01, 9.924, 4.01], [6.015, 8.506, 4.01], [4.01, 4.253, 4.01], [4.01, 5.671, 6.015], [2.005, 1.418, 6.015], [4.01, 0.0, 6.015], [2.005, 7.088, 6.015], [0.0, 5.671, 6.015], [6.015, 1.418, 6.015], [0.0, 0.0, 6.015], [6.015, 7.088, 6.015], [3.92, 9.975, 7.984], [8.001, 9.78, 7.979], [4.003, 4.38, 8.123], [5.945, 2.897, 7.899], [5.822, 8.508, 8.004], [2.049, 2.89, 8.005], [8.025, 4.36, 8.135], [2.119, 8.333, 8.153], [7.995, 11.446, 9.811], [3.936, 11.463, 9.933], [5.982, 1.48, 9.896], [1.925, 1.507, 10.01], [5.3, 7.394, 10.174], [8.06, 8.037, 10.327], [1.195, 5.081, 10.363], [5.826, 4.559, 10.541], [2.848, 7.387, 10.56], [0.117, 3.548, 12.099], [7.966, 10.366, 12.116], [4.03, 10.539, 12.281], [4.105, 3.272, 12.362], [7.685, 6.185, 12.471], [6.058, 1.297, 12.801], [2.1, 1.294, 12.904], [5.872, 8.449, 13.002], [2.387, 5.294, 13.106], [2.034, 8.805, 13.301], [0.19, 3.206, 14.921], [4.156, 3.162, 15.057], [8.037, 10.796, 15.079], [4.156, 10.821, 15.148], [0.111, 6.879, 15.221], [4.079, 6.974, 15.186], [2.097, 4.984, 16.838], [2.082, 1.266, 16.831], [2.054, 8.957, 16.854], [6.114, 5.01, 16.76], [6.169, 1.388, 16.806], [6.14, 8.852, 16.783], [4.098, 7.004, 18.513], [4.109, 3.149, 18.691], [4.148, 10.754, 18.627], [0.097, 6.952, 18.58], [0.112, 3.208, 18.698], [0.039, 10.73, 18.678], [2.134, 5.167, 20.391], [2.08, 1.248, 20.384], [2.102, 8.823, 20.406], [6.079, 5.148, 20.351], [6.132, 1.282, 20.421], [6.1, 8.801, 20.424], [4.112, 7.0, 22.24], [4.091, 3.231, 22.094], [4.112, 10.676, 22.188], [0.082, 6.946, 22.206], [0.116, 3.291, 22.075], [0.094, 10.66, 22.192], [2.112, 5.125, 24.021], [2.063, 1.349, 23.875], [2.077, 8.786, 24.054], [6.093, 5.082, 23.937], [6.132, 1.344, 23.874], [6.144, 8.837, 24.114]]}}, {"contact_face": "(100)", "contact_strains_percent": [6.8, 0.7], "area_angstrom2": 91.0, "formula": "As59Ga51In24Y31", "electron_barrier_eV": 0.53, "hole_barrier_eV": 0.69, "interface_energy_J_per_m2": -0.8, "k_mesh": [6, 2, 1], "largest_force_eV_per_angstrom": 0.102, "relaxation_settled": true, "thickest_mixed_layer_angstrom": 2.8, "contact_atoms": 55, "contact_atoms_over_3.6_angstrom_from_the_semiconductors": 35, "structure_from_the_learned_potential": {"lattice_angstrom": [[0.0, 5.671, 0.0], [-16.039, 0.0, 0.0], [-2.452, 2.482, 44.837]], "species": ["In", "In", "In", "In", "In", "In", "Y", "Y", "Y", "Y", "As", "As", "As", "As", "Y", "As", "Y", "Ga", "Y", "As", "As", "As", "Ga", "Ga", "As", "Ga", "Ga", "Ga", "Ga", "Ga", "Ga", "As", "As", "As", "As", "Ga", "As", "Ga", "As", "Ga", "As", "Ga", "As", "Ga", "As", "Ga", "As", "Ga", "As", "Ga", "As", "Ga", "As", "Ga", "As", "Ga", "As", "Ga", "As", "Ga", "As", "Ga", "As", "Ga", "As", "Ga", "As", "Ga", "As", "Ga", "As", "Ga", "As", "Ga", "As", "Ga", "As", "Ga", "As", "Ga", "As", "Ga", "As", "Ga", "As", "Ga", "As", "Ga", "As", "Ga", "As", "As", "As", "As", "As", "Ga", "Ga", "Ga", "Ga", "Ga", "Ga", "Ga", "Ga", "As", "As", "As", "As", "As", "As", "Ga", "Ga", "Ga", "As", "Ga", "As", "Ga", "Ga", "Y", "As", "Y", "As", "As", "As", "As", "As", "Y", "Y", "Y", "Y", "In", "In", "In", "In", "In", "In", "Y", "Y", "Y", "Y", "Y", "Y", "In", "In", "In", "In", "In", "In", "Y", "Y", "Y", "Y", "Y", "Y", "In", "In", "In", "In", "In", "In", "Y", "Y", "Y", "Y", "Y", "Y"], "cartesian_positions_angstrom": [[-12.158, 5.708, -16.375], [-15.245, 2.917, -16.321], [-9.696, 1.997, -16.25], [-4.573, 2.196, -15.997], [-7.0, 4.887, -15.947], [-1.576, 5.054, -15.955], [-1.622, 2.227, -14.296], [-14.519, 5.233, -14.111], [-9.895, 4.892, -14.108], [-4.387, 4.97, -13.871], [-9.781, 2.071, -13.6], [-14.894, 2.363, -13.57], [-4.252, 2.103, -13.259], [-7.141, 4.918, -13.164], [-7.078, 2.084, -12.76], [-12.286, 4.94, -12.363], [-12.235, 2.134, -12.252], [-2.652, 3.7, -11.756], [-15.831, 3.041, -10.965], [-2.166, 1.637, -10.118], [-5.963, 1.415, -10.158], [-10.038, 1.526, -10.144], [-3.98, 5.468, -10.282], [-0.082, 5.769, -10.445], [-13.905, 1.425, -9.887], [-11.928, 5.587, -9.962], [-8.019, 5.921, -9.698], [-5.944, 2.796, -8.065], [-10.03, 2.768, -8.031], [-2.031, 2.878, -7.97], [-14.076, 2.89, -7.955], [-0.044, 4.352, -8.145], [-4.001, 4.305, -8.06], [-8.016, 4.184, -8.031], [-12.012, 4.199, -7.983], [-12.029, 0.0, -6.015], [-14.034, 1.418, -6.015], [-8.019, 0.0, -6.015], [-10.024, 1.418, -6.015], [-4.01, 0.0, -6.015], [-6.015, 1.418, -6.015], [0.0, 0.0, -6.015], [-2.005, 1.418, -6.015], [-10.024, 2.835, -4.01], [-12.029, 4.253, -4.01], [-6.015, 2.835, -4.01], [-8.019, 4.253, -4.01], [-2.005, 2.835, -4.01], [-4.01, 4.253, -4.01], [-14.034, 2.835, -4.01], [0.0, 4.253, -4.01], [-8.019, 0.0, -2.005], [-10.024, 1.418, -2.005], [-4.01, 0.0, -2.005], [-6.015, 1.418, -2.005], [0.0, 0.0, -2.005], [-2.005, 1.418, -2.005], [-12.029, 0.0, -2.005], [-14.034, 1.418, -2.005], [-6.015, 2.835, 0.0], [-8.019, 4.253, 0.0], [-2.005, 2.835, 0.0], [-4.01, 4.253, 0.0], [-14.034, 2.835, 0.0], [0.0, 4.253, 0.0], [-10.024, 2.835, 0.0], [-12.029, 4.253, 0.0], [-4.01, 0.0, 2.005], [-6.015, 1.418, 2.005], [0.0, 0.0, 2.005], [-2.005, 1.418, 2.005], [-12.029, 0.0, 2.005], [-14.034, 1.418, 2.005], [-8.019, 0.0, 2.005], [-10.024, 1.418, 2.005], [-2.005, 2.835, 4.01], [-4.01, 4.253, 4.01], [-14.034, 2.835, 4.01], [0.0, 4.253, 4.01], [-10.024, 2.835, 4.01], [-12.029, 4.253, 4.01], [-6.015, 2.835, 4.01], [-8.019, 4.253, 4.01], [0.0, 0.0, 6.015], [-2.005, 1.418, 6.015], [-12.029, 0.0, 6.015], [-14.034, 1.418, 6.015], [-8.019, 0.0, 6.015], [-10.024, 1.418, 6.015], [-4.01, 0.0, 6.015], [-6.015, 1.418, 6.015], [-0.009, 4.253, 8.006], [-8.027, 4.222, 7.994], [-12.021, 4.256, 8.04], [-4.014, 4.269, 8.042], [-2.04, 2.851, 8.0], [-14.018, 2.857, 8.016], [-6.006, 2.835, 8.001], [-10.029, 2.802, 8.058], [-0.047, 5.766, 9.921], [-7.983, 5.597, 10.004], [-4.01, 5.624, 10.097], [-12.031, 5.59, 10.108], [-5.998, 1.382, 9.973], [-14.024, 1.429, 10.042], [-2.062, 1.494, 10.047], [-10.023, 1.329, 10.076], [-0.026, 4.441, 11.972], [-7.953, 4.233, 12.019], [-13.947, 2.853, 12.03], [-6.021, 2.685, 12.038], [-9.965, 2.758, 12.064], [-11.976, 4.352, 12.233], [-1.924, 2.822, 12.174], [-4.085, 4.298, 12.264], [-0.747, 0.781, 13.351], [-5.334, 0.643, 13.49], [-9.541, 4.898, 14.308], [-14.485, 1.856, 14.339], [-14.322, 4.69, 14.458], [-9.588, 2.038, 14.548], [-6.767, 4.992, 15.236], [-3.931, 1.938, 15.295], [-1.084, 4.974, 15.421], [-11.916, 4.696, 15.819], [-6.95, 2.178, 15.844], [-1.058, 2.159, 16.033], [-3.962, 4.733, 15.925], [-12.013, 1.856, 16.179], [-4.093, 1.807, 18.014], [-6.781, 5.114, 18.013], [-1.552, 5.259, 18.153], [-9.295, 1.631, 18.18], [-12.451, 4.546, 18.38], [-14.699, 2.514, 18.357], [-6.657, 2.18, 19.83], [-4.18, 4.784, 19.861], [-11.969, 1.709, 19.928], [-9.481, 4.46, 19.706], [-1.458, 2.46, 19.816], [-15.013, 5.392, 19.99], [-6.897, 4.972, 21.666], [-4.001, 1.938, 21.734], [-12.305, 4.509, 21.724], [-9.258, 1.502, 21.597], [-1.633, 5.435, 21.758], [-14.694, 2.548, 21.588], [-6.665, 2.104, 23.459], [-4.22, 4.76, 23.424], [-12.082, 1.673, 23.402], [-9.585, 4.323, 23.299], [-1.316, 2.582, 23.444], [-14.931, 5.336, 23.481], [-6.948, 4.887, 25.042], [-4.019, 1.901, 25.242], [-12.262, 4.506, 25.1], [-9.314, 1.496, 25.077], [-1.639, 5.444, 25.168], [-14.654, 2.525, 25.288], [-6.793, 1.844, 27.132], [-4.362, 4.697, 26.936], [-11.93, 1.702, 26.919], [-9.452, 4.45, 26.89], [-1.403, 2.556, 27.002], [-14.906, 5.363, 26.992]]}, "structure_relaxed_in_r2scan": {"lattice_angstrom": [[0.0, 5.671, 0.0], [-16.039, 0.0, 0.0], [-2.281, 2.519, 44.828]], "species": ["In", "In", "In", "In", "In", "In", "Y", "Y", "Y", "Y", "As", "As", "As", "As", "Y", "As", "Y", "Ga", "Y", "As", "As", "As", "Ga", "Ga", "As", "Ga", "Ga", "Ga", "Ga", "Ga", "Ga", "As", "As", "As", "As", "Ga", "As", "Ga", "As", "Ga", "As", "Ga", "As", "Ga", "As", "Ga", "As", "Ga", "As", "Ga", "As", "Ga", "As", "Ga", "As", "Ga", "As", "Ga", "As", "Ga", "As", "Ga", "As", "Ga", "As", "Ga", "As", "Ga", "As", "Ga", "As", "Ga", "As", "Ga", "As", "Ga", "As", "Ga", "As", "Ga", "As", "Ga", "As", "Ga", "As", "Ga", "As", "Ga", "As", "Ga", "As", "As", "As", "As", "As", "Ga", "Ga", "Ga", "Ga", "Ga", "Ga", "Ga", "Ga", "As", "As", "As", "As", "As", "As", "Ga", "Ga", "Ga", "As", "Ga", "As", "Ga", "Ga", "Y", "As", "Y", "As", "As", "As", "As", "As", "Y", "Y", "Y", "Y", "In", "In", "In", "In", "In", "In", "Y", "Y", "Y", "Y", "Y", "Y", "In", "In", "In", "In", "In", "In", "Y", "Y", "Y", "Y", "Y", "Y", "In", "In", "In", "In", "In", "In", "Y", "Y", "Y", "Y", "Y", "Y"], "cartesian_positions_angstrom": [[-12.413, 5.6, -16.284], [-15.332, 2.712, -16.221], [-10.126, 1.953, -16.28], [-4.617, 2.409, -16.022], [-7.047, 4.688, -16.142], [-1.734, 5.123, -15.754], [-1.809, 2.306, -14.279], [-14.791, 5.217, -13.928], [-9.785, 5.012, -13.946], [-4.71, 5.08, -13.727], [-9.781, 2.178, -13.685], [-15.03, 2.371, -13.462], [-4.472, 2.249, -13.239], [-7.333, 4.994, -12.431], [-7.246, 2.191, -12.416], [-12.301, 5.007, -12.419], [-12.277, 2.204, -12.335], [-2.767, 3.64, -11.724], [-15.988, 3.025, -10.888], [-2.133, 1.489, -10.062], [-5.897, 1.425, -9.996], [-9.95, 1.531, -10.178], [-4.014, 5.44, -10.214], [0.062, 5.762, -10.379], [-13.881, 1.492, -9.911], [-11.88, 5.661, -9.998], [-7.912, 5.706, -9.994], [-5.949, 2.816, -8.016], [-9.971, 2.756, -8.068], [-2.015, 2.845, -7.994], [-14.007, 2.905, -7.952], [-0.002, 4.325, -8.114], [-3.986, 4.279, -8.013], [-7.996, 4.211, -8.04], [-11.954, 4.231, -8.012], [-12.029, 0.0, -6.015], [-14.034, 1.418, -6.015], [-8.019, 0.0, -6.015], [-10.024, 1.418, -6.015], [-4.01, 0.0, -6.015], [-6.015, 1.418, -6.015], [0.0, 0.0, -6.015], [-2.005, 1.418, -6.015], [-10.024, 2.835, -4.01], [-12.029, 4.253, -4.01], [-6.015, 2.835, -4.01], [-8.019, 4.253, -4.01], [-2.005, 2.835, -4.01], [-4.01, 4.253, -4.01], [-14.034, 2.835, -4.01], [0.0, 4.253, -4.01], [-8.019, 0.0, -2.005], [-10.024, 1.418, -2.005], [-4.01, 0.0, -2.005], [-6.015, 1.418, -2.005], [0.0, 0.0, -2.005], [-2.005, 1.418, -2.005], [-12.029, 0.0, -2.005], [-14.034, 1.418, -2.005], [-6.015, 2.835, 0.0], [-8.019, 4.253, 0.0], [-2.005, 2.835, 0.0], [-4.01, 4.253, 0.0], [-14.034, 2.835, 0.0], [0.0, 4.253, 0.0], [-10.024, 2.835, 0.0], [-12.029, 4.253, 0.0], [-4.01, 0.0, 2.005], [-6.015, 1.418, 2.005], [0.0, 0.0, 2.005], [-2.005, 1.418, 2.005], [-12.029, 0.0, 2.005], [-14.034, 1.418, 2.005], [-8.019, 0.0, 2.005], [-10.024, 1.418, 2.005], [-2.005, 2.835, 4.01], [-4.01, 4.253, 4.01], [-14.034, 2.835, 4.01], [0.0, 4.253, 4.01], [-10.024, 2.835, 4.01], [-12.029, 4.253, 4.01], [-6.015, 2.835, 4.01], [-8.019, 4.253, 4.01], [0.0, 0.0, 6.015], [-2.005, 1.418, 6.015], [-12.029, 0.0, 6.015], [-14.034, 1.418, 6.015], [-8.019, 0.0, 6.015], [-10.024, 1.418, 6.015], [-4.01, 0.0, 6.015], [-6.015, 1.418, 6.015], [-0.007, 4.254, 8.003], [-8.026, 4.229, 7.994], [-12.023, 4.258, 8.035], [-4.016, 4.265, 8.019], [-2.036, 2.86, 7.989], [-14.017, 2.857, 8.017], [-6.009, 2.838, 7.996], [-10.029, 2.807, 8.05], [-0.05, 5.768, 9.921], [-7.984, 5.612, 10.007], [-4.017, 5.611, 10.075], [-12.036, 5.594, 10.105], [-5.998, 1.387, 9.951], [-14.026, 1.432, 10.036], [-2.073, 1.488, 10.008], [-10.03, 1.339, 10.049], [-0.031, 4.457, 11.98], [-7.958, 4.232, 12.001], [-13.945, 2.869, 12.02], [-6.008, 2.69, 12.027], [-9.964, 2.799, 12.003], [-11.981, 4.359, 12.223], [-1.927, 2.835, 12.122], [-4.077, 4.311, 12.222], [-0.836, 0.794, 13.341], [-5.336, 0.65, 13.495], [-9.483, 4.892, 14.375], [-14.488, 1.916, 14.341], [-14.377, 4.765, 14.457], [-9.528, 2.027, 14.412], [-6.732, 4.991, 15.263], [-3.959, 1.963, 15.327], [-1.101, 5.006, 15.47], [-11.93, 4.789, 15.822], [-6.932, 2.138, 15.911], [-1.081, 2.132, 16.078], [-3.985, 4.788, 16.044], [-11.93, 1.964, 16.03], [-4.06, 1.828, 18.1], [-6.811, 5.106, 18.069], [-1.579, 5.244, 18.26], [-9.288, 1.582, 18.207], [-12.434, 4.453, 18.393], [-14.667, 2.435, 18.345], [-6.643, 2.15, 19.852], [-4.251, 4.762, 19.881], [-11.961, 1.645, 19.895], [-9.511, 4.443, 19.777], [-1.382, 2.418, 19.859], [-15.022, 5.271, 19.996], [-6.928, 4.957, 21.677], [-3.991, 1.939, 21.738], [-12.285, 4.473, 21.748], [-9.27, 1.533, 21.636], [-1.651, 5.375, 21.743], [-14.651, 2.462, 21.665], [-6.688, 2.073, 23.478], [-4.291, 4.79, 23.446], [-11.987, 1.669, 23.44], [-9.566, 4.436, 23.41], [-1.313, 2.498, 23.456], [-14.953, 5.258, 23.438], [-6.952, 4.924, 25.2], [-3.995, 1.955, 25.206], [-12.281, 4.48, 25.108], [-9.279, 1.522, 25.274], [-1.634, 5.367, 25.151], [-14.667, 2.457, 25.222], [-6.619, 2.065, 27.136], [-4.279, 4.814, 26.983], [-11.999, 1.668, 26.991], [-9.543, 4.402, 27.035], [-1.407, 2.4, 27.063], [-14.984, 5.253, 26.893]]}}, {"contact_face": "(210)", "contact_strains_percent": [0.7, -4.5], "area_angstrom2": 90.9, "formula": "As60Ga56In20Y26", "electron_barrier_eV": 0.65, "hole_barrier_eV": 0.57, "interface_energy_J_per_m2": -0.63, "rough_electron_barriers_at_the_semiconductors_upper_and_lower_faces_from_the_field_in_its_middle_eV": [0.77, 0.53], "k_mesh": [4, 2, 1], "largest_force_eV_per_angstrom": 0.056, "relaxation_settled": true, "thickest_mixed_layer_angstrom": 4.6, "contact_atoms": 46, "contact_atoms_over_3.6_angstrom_from_the_semiconductors": 16, "structure_from_the_learned_potential": {"lattice_angstrom": [[8.019, 0.0, 0.0], [0.0, 11.341, 0.0], [-4.111, 4.159, 42.164]], "species": ["In", "In", "In", "Ga", "Y", "In", "As", "In", "Ga", "Y", "As", "Y", "Y", "Y", "As", "Y", "As", "Ga", "Ga", "Ga", "Y", "Ga", "As", "As", "Ga", "As", "As", "Ga", "As", "As", "As", "As", "Ga", "Ga", "Ga", "Ga", "Ga", "Ga", "Ga", "Ga", "As", "As", "As", "As", "Ga", "As", "Ga", "As", "Ga", "As", "Ga", "As", "Ga", "As", "Ga", "As", "Ga", "As", "Ga", "As", "Ga", "As", "Ga", "As", "Ga", "As", "Ga", "As", "Ga", "As", "Ga", "As", "Ga", "As", "Ga", "As", "Ga", "As", "Ga", "As", "Ga", "As", "Ga", "As", "Ga", "As", "Ga", "As", "Ga", "As", "Ga", "As", "Ga", "As", "Ga", "As", "Ga", "As", "Ga", "As", "As", "As", "As", "As", "Ga", "Ga", "Ga", "Ga", "Ga", "Ga", "Ga", "Ga", "As", "As", "As", "As", "Ga", "As", "As", "As", "Y", "As", "Ga", "Y", "Ga", "As", "Ga", "Y", "As", "Y", "Y", "As", "In", "In", "As", "Y", "Y", "In", "In", "In", "In", "Y", "Y", "Y", "In", "In", "In", "Y", "Y", "Y", "In", "In", "In", "Y", "Y", "Y", "In", "In", "In", "Y", "Y", "Y"], "cartesian_positions_angstrom": [[1.491, 4.155, -17.98], [1.856, 11.398, -17.98], [1.471, 8.181, -17.923], [3.436, 6.346, -17.19], [4.387, 1.848, -16.871], [5.924, 7.596, -16.756], [6.747, 0.386, -16.249], [6.263, 4.476, -16.552], [3.067, 4.223, -15.768], [0.756, 2.324, -15.464], [2.716, 0.395, -15.228], [0.665, 6.135, -15.176], [4.78, 9.992, -14.705], [0.575, 9.938, -14.86], [2.559, 8.033, -14.287], [4.542, 6.161, -14.206], [6.695, 7.938, -14.142], [6.202, 3.518, -13.777], [6.601, 0.945, -13.532], [2.222, 4.087, -13.416], [3.8, 1.511, -12.568], [0.724, 2.246, -12.413], [0.02, 4.735, -12.395], [4.269, 4.286, -12.079], [2.12, 8.55, -11.914], [4.087, 10.012, -11.866], [0.165, 10.04, -11.955], [6.176, 8.703, -11.761], [6.028, 1.539, -10.219], [1.961, 1.492, -10.14], [2.051, 7.024, -10.021], [6.042, 7.071, -9.974], [0.023, 5.661, -10.071], [4.062, 5.631, -9.982], [7.987, 11.389, -9.946], [4.116, 11.39, -9.838], [6.023, 2.781, -8.085], [1.985, 8.477, -8.024], [1.999, 2.854, -8.053], [6.032, 8.513, -7.986], [8.008, 4.246, -8.062], [4.034, 4.221, -8.004], [0.004, 9.921, -8.001], [3.993, 9.892, -7.962], [0.0, 0.0, -6.015], [6.015, 7.088, -6.015], [0.0, 5.671, -6.015], [6.015, 1.418, -6.015], [4.01, 0.0, -6.015], [2.005, 7.088, -6.015], [4.01, 5.671, -6.015], [2.005, 1.418, -6.015], [2.005, 2.835, -4.01], [0.0, 9.924, -4.01], [2.005, 8.506, -4.01], [0.0, 4.253, -4.01], [6.015, 2.835, -4.01], [4.01, 9.924, -4.01], [6.015, 8.506, -4.01], [4.01, 4.253, -4.01], [4.01, 5.671, -2.005], [2.005, 1.418, -2.005], [4.01, 11.341, -2.005], [2.005, 7.088, -2.005], [8.019, 5.671, -2.005], [6.015, 1.418, -2.005], [8.019, 11.341, -2.005], [6.015, 7.088, -2.005], [6.015, 8.506, 0.0], [4.01, 4.253, 0.0], [6.015, 2.835, 0.0], [4.01, 9.924, 0.0], [2.005, 8.506, 0.0], [0.0, 4.253, 0.0], [2.005, 2.835, 0.0], [0.0, 9.924, 0.0], [0.0, 0.0, 2.005], [6.015, 7.088, 2.005], [0.0, 5.671, 2.005], [6.015, 1.418, 2.005], [4.01, 0.0, 2.005], [2.005, 7.088, 2.005], [4.01, 5.671, 2.005], [2.005, 1.418, 2.005], [2.005, 2.835, 4.01], [0.0, 9.924, 4.01], [2.005, 8.506, 4.01], [0.0, 4.253, 4.01], [6.015, 2.835, 4.01], [4.01, 9.924, 4.01], [6.015, 8.506, 4.01], [4.01, 4.253, 4.01], [4.01, 5.671, 6.015], [2.005, 1.418, 6.015], [4.01, 0.0, 6.015], [2.005, 7.088, 6.015], [0.0, 5.671, 6.015], [6.015, 1.418, 6.015], [0.0, 0.0, 6.015], [6.015, 7.088, 6.015], [4.03, 4.2, 7.952], [8.026, 4.239, 7.997], [3.984, 9.889, 8.036], [7.995, 9.939, 8.049], [2.015, 2.846, 7.992], [5.993, 8.486, 8.02], [1.946, 8.503, 8.067], [6.063, 2.778, 8.069], [4.029, 5.62, 9.88], [4.165, 11.354, 9.991], [7.867, 5.577, 10.038], [0.076, 11.458, 9.993], [2.147, 1.467, 9.974], [5.97, 7.149, 10.043], [1.884, 7.082, 10.132], [6.076, 1.506, 10.155], [2.04, 3.067, 11.852], [7.757, 3.913, 11.93], [4.019, 4.561, 12.099], [0.809, 10.448, 12.156], [4.134, 7.633, 12.206], [4.499, 10.482, 12.271], [0.736, 7.983, 12.326], [5.314, 2.123, 12.98], [0.183, 1.198, 13.325], [6.73, 7.132, 13.553], [7.727, 4.886, 14.143], [6.614, 9.987, 13.995], [2.367, 2.054, 14.235], [2.695, 4.861, 14.615], [2.749, 10.581, 14.538], [2.142, 7.639, 14.388], [4.674, 7.731, 15.605], [5.612, 4.631, 15.82], [5.393, 0.722, 15.564], [8.058, 2.121, 16.141], [7.92, 6.929, 16.306], [0.043, 10.08, 16.765], [2.188, 0.313, 17.722], [1.791, 4.481, 17.667], [2.404, 8.416, 17.73], [4.476, 6.12, 18.305], [5.054, 10.125, 17.585], [4.309, 2.438, 17.524], [6.979, 4.235, 18.679], [6.695, 8.147, 19.275], [6.918, 0.77, 19.052], [1.134, 6.417, 20.072], [1.049, 10.011, 20.138], [1.361, 2.417, 20.06], [3.546, 4.467, 20.802], [3.842, 8.441, 20.522], [3.821, 0.464, 20.288], [6.095, 6.307, 21.789], [6.24, 10.319, 21.841], [5.903, 2.62, 21.373], [0.455, 4.336, 22.527], [0.432, 8.364, 22.944], [0.38, 1.082, 22.794], [2.98, 6.448, 23.303], [3.007, 10.365, 22.981], [2.95, 2.793, 23.626]]}, "structure_relaxed_in_r2scan": {"lattice_angstrom": [[8.019, 0.0, 0.0], [0.0, 11.341, 0.0], [-4.157, 4.067, 42.196]], "species": ["In", "In", "In", "Ga", "Y", "In", "As", "In", "Ga", "Y", "As", "Y", "Y", "Y", "As", "Y", "As", "Ga", "Ga", "Ga", "Y", "Ga", "As", "As", "Ga", "As", "As", "Ga", "As", "As", "As", "As", "Ga", "Ga", "Ga", "Ga", "Ga", "Ga", "Ga", "Ga", "As", "As", "As", "As", "Ga", "As", "Ga", "As", "Ga", "As", "Ga", "As", "Ga", "As", "Ga", "As", "Ga", "As", "Ga", "As", "Ga", "As", "Ga", "As", "Ga", "As", "Ga", "As", "Ga", "As", "Ga", "As", "Ga", "As", "Ga", "As", "Ga", "As", "Ga", "As", "Ga", "As", "Ga", "As", "Ga", "As", "Ga", "As", "Ga", "As", "Ga", "As", "Ga", "As", "Ga", "As", "Ga", "As", "Ga", "As", "As", "As", "As", "As", "Ga", "Ga", "Ga", "Ga", "Ga", "Ga", "Ga", "Ga", "As", "As", "As", "As", "Ga", "As", "As", "As", "Y", "As", "Ga", "Y", "Ga", "As", "Ga", "Y", "As", "Y", "Y", "As", "In", "In", "As", "Y", "Y", "In", "In", "In", "In", "Y", "Y", "Y", "In", "In", "In", "Y", "Y", "Y", "In", "In", "In", "Y", "Y", "Y", "In", "In", "In", "Y", "Y", "Y"], "cartesian_positions_angstrom": [[1.448, 4.139, -18.01], [1.91, 11.374, -17.986], [1.566, 8.174, -17.995], [3.411, 6.242, -17.218], [4.44, 1.88, -16.77], [5.898, 7.546, -16.764], [6.729, 0.288, -16.237], [6.38, 4.457, -16.681], [2.964, 4.152, -15.757], [0.713, 2.273, -15.534], [2.71, 0.39, -15.217], [0.626, 6.081, -15.129], [4.712, 9.919, -14.657], [0.579, 9.906, -14.787], [2.54, 7.97, -14.267], [4.532, 6.066, -14.277], [6.657, 7.892, -14.139], [6.236, 3.504, -13.935], [6.588, 0.938, -13.611], [2.173, 4.114, -13.398], [3.843, 1.557, -12.592], [0.717, 2.234, -12.437], [-0.037, 4.698, -12.375], [4.236, 4.315, -12.069], [2.121, 8.57, -11.892], [4.093, 10.026, -11.84], [0.158, 10.049, -11.926], [6.176, 8.705, -11.765], [6.023, 1.555, -10.204], [1.972, 1.494, -10.133], [2.03, 7.028, -10.014], [6.026, 7.076, -9.977], [0.0, 5.661, -10.066], [4.036, 5.64, -9.992], [7.988, 11.414, -9.932], [4.113, 11.416, -9.822], [6.018, 2.792, -8.079], [1.981, 8.48, -8.026], [2.003, 2.858, -8.052], [6.026, 8.515, -7.992], [8.006, 4.248, -8.048], [4.031, 4.232, -8.002], [0.0, 9.925, -8.0], [3.99, 9.893, -7.961], [0.0, 0.0, -6.015], [6.015, 7.088, -6.015], [0.0, 5.671, -6.015], [6.015, 1.418, -6.015], [4.01, 0.0, -6.015], [2.005, 7.088, -6.015], [4.01, 5.671, -6.015], [2.005, 1.418, -6.015], [2.005, 2.835, -4.01], [0.0, 9.924, -4.01], [2.005, 8.506, -4.01], [0.0, 4.253, -4.01], [6.015, 2.835, -4.01], [4.01, 9.924, -4.01], [6.015, 8.506, -4.01], [4.01, 4.253, -4.01], [4.01, 5.671, -2.005], [2.005, 1.418, -2.005], [4.01, 11.341, -2.005], [2.005, 7.088, -2.005], [8.019, 5.671, -2.005], [6.015, 1.418, -2.005], [8.019, 11.341, -2.005], [6.015, 7.088, -2.005], [6.015, 8.506, 0.0], [4.01, 4.253, 0.0], [6.015, 2.835, 0.0], [4.01, 9.924, 0.0], [2.005, 8.506, 0.0], [0.0, 4.253, 0.0], [2.005, 2.835, 0.0], [0.0, 9.924, 0.0], [0.0, 0.0, 2.005], [6.015, 7.088, 2.005], [0.0, 5.671, 2.005], [6.015, 1.418, 2.005], [4.01, 0.0, 2.005], [2.005, 7.088, 2.005], [4.01, 5.671, 2.005], [2.005, 1.418, 2.005], [2.005, 2.835, 4.01], [0.0, 9.924, 4.01], [2.005, 8.506, 4.01], [0.0, 4.253, 4.01], [6.015, 2.835, 4.01], [4.01, 9.924, 4.01], [6.015, 8.506, 4.01], [4.01, 4.253, 4.01], [4.01, 5.671, 6.015], [2.005, 1.418, 6.015], [4.01, 0.0, 6.015], [2.005, 7.088, 6.015], [0.0, 5.671, 6.015], [6.015, 1.418, 6.015], [0.0, 0.0, 6.015], [6.015, 7.088, 6.015], [4.034, 4.203, 7.948], [8.025, 4.251, 7.998], [3.976, 9.899, 8.028], [7.998, 9.952, 8.054], [2.014, 2.852, 7.992], [5.993, 8.506, 8.011], [1.948, 8.506, 8.056], [6.064, 2.789, 8.062], [4.049, 5.638, 9.868], [4.15, 11.378, 9.978], [7.858, 5.57, 10.062], [0.063, 11.474, 10.008], [2.135, 1.491, 9.994], [5.976, 7.166, 10.026], [1.892, 7.073, 10.113], [6.056, 1.514, 10.138], [2.039, 3.113, 11.868], [7.727, 3.904, 11.924], [4.038, 4.569, 12.09], [0.805, 10.442, 12.157], [4.161, 7.659, 12.2], [4.531, 10.512, 12.268], [0.81, 7.981, 12.293], [5.388, 2.166, 13.003], [0.214, 1.166, 13.38], [6.805, 7.162, 13.507], [7.771, 4.92, 14.149], [6.608, 9.99, 14.016], [2.413, 2.095, 14.245], [2.717, 4.899, 14.631], [2.776, 10.607, 14.512], [2.201, 7.675, 14.396], [4.712, 7.826, 15.654], [5.621, 4.693, 15.788], [5.524, 0.688, 15.684], [8.068, 2.357, 16.069], [7.917, 6.991, 16.297], [0.031, 10.145, 16.722], [2.12, 0.44, 17.72], [1.806, 4.551, 17.698], [2.368, 8.337, 17.733], [4.464, 6.131, 18.282], [4.967, 10.108, 17.713], [4.333, 2.477, 17.484], [6.983, 4.357, 18.722], [6.696, 8.058, 19.27], [6.972, 0.733, 19.008], [1.126, 6.394, 20.161], [1.075, 9.972, 20.083], [1.304, 2.478, 20.067], [3.573, 4.4, 20.755], [3.837, 8.331, 20.576], [3.748, 0.534, 20.333], [6.102, 6.171, 21.831], [6.228, 10.187, 21.818], [5.93, 2.552, 21.354], [0.432, 4.245, 22.629], [0.407, 8.275, 22.948], [0.355, 0.966, 22.733], [2.95, 6.284, 23.303], [3.004, 10.323, 22.998], [2.958, 2.671, 23.632]]}}, {"contact_face": "(110)", "contact_strains_percent": [6.8, 6.8], "area_angstrom2": 45.5, "formula": "As26Ga23In8Y13", "electron_barrier_eV": 0.17, "hole_barrier_eV": 1.06, "interface_energy_J_per_m2": -0.74, "rough_electron_barriers_at_the_semiconductors_upper_and_lower_faces_from_the_field_in_its_middle_eV": [0.3, 0.03], "k_mesh": [4, 4, 1], "largest_force_eV_per_angstrom": 0.084, "relaxation_settled": true, "thickest_mixed_layer_angstrom": 2.2, "contact_atoms": 21, "contact_atoms_over_3.6_angstrom_from_the_semiconductors": 11, "structure_from_the_learned_potential": {"lattice_angstrom": [[4.01, 5.671, 0.0], [-4.01, 5.671, 0.0], [0.048, -2.743, 37.607]], "species": ["In", "In", "Y", "Y", "As", "Y", "Y", "Ga", "As", "Y", "As", "As", "Ga", "Ga", "Ga", "Ga", "As", "As", "Ga", "As", "Ga", "As", "Ga", "As", "Ga", "As", "Ga", "As", "Ga", "As", "Ga", "As", "Ga", "As", "Ga", "As", "Ga", "As", "Ga", "As", "Ga", "As", "Ga", "As", "Ga", "As", "As", "As", "Ga", "Ga", "Ga", "Ga", "As", "As", "As", "As", "Y", "Y", "Y", "Y", "In", "In", "In", "In", "Y", "Y", "In", "In", "Y", "Y"], "cartesian_positions_angstrom": [[2.248, 7.975, -15.376], [-1.944, 7.78, -14.953], [0.056, 4.941, -15.44], [0.267, 10.467, -14.999], [2.035, 5.865, -13.793], [0.06, 1.541, -12.458], [0.11, 7.37, -12.523], [-0.907, 4.384, -12.602], [0.695, 10.064, -12.0], [1.902, 4.255, -11.548], [2.048, 7.036, -10.177], [-1.996, 7.341, -10.126], [-0.248, 5.579, -10.17], [0.152, 11.348, -9.867], [2.043, 8.384, -8.076], [-2.023, 8.563, -7.978], [-0.055, 4.274, -8.074], [0.066, 9.867, -7.974], [0.0, 0.0, -6.015], [-2.005, 7.088, -6.015], [0.0, 5.671, -6.015], [2.005, 7.088, -6.015], [2.005, 2.835, -4.01], [0.0, 9.924, -4.01], [-2.005, 2.835, -4.01], [0.0, 4.253, -4.01], [-4.01, 5.671, -2.005], [-2.005, 7.088, -2.005], [0.0, 5.671, -2.005], [2.005, 7.088, -2.005], [2.005, 2.835, 0.0], [0.0, 9.924, 0.0], [-2.005, 2.835, 0.0], [0.0, 4.253, 0.0], [0.0, 0.0, 2.005], [-2.005, 7.088, 2.005], [0.0, 5.671, 2.005], [2.005, 7.088, 2.005], [-2.005, 8.506, 4.01], [0.0, 9.924, 4.01], [-2.005, 2.835, 4.01], [0.0, 4.253, 4.01], [0.0, 0.0, 6.015], [-2.005, 7.088, 6.015], [0.0, 5.671, 6.015], [2.005, 7.088, 6.015], [-0.005, 9.868, 7.977], [-0.004, 4.21, 8.002], [2.002, 8.464, 8.054], [-2.013, 8.464, 8.047], [-0.011, 11.276, 9.917], [0.006, 5.624, 9.958], [1.99, 7.158, 10.124], [-1.986, 7.143, 10.107], [-0.11, 10.301, 12.184], [-0.089, 4.684, 12.242], [0.039, 1.873, 12.201], [-0.008, 7.533, 12.421], [1.935, 4.778, 14.144], [-2.128, 4.713, 14.112], [-2.175, 7.596, 14.939], [2.616, 7.596, 14.991], [2.462, 5.704, 17.326], [-2.048, 5.73, 17.261], [0.186, 3.169, 17.355], [0.18, 8.251, 16.969], [-1.765, 8.081, 19.737], [-1.866, 2.291, 19.639], [-3.666, 5.021, 19.842], [0.114, 5.373, 19.91]]}, "structure_relaxed_in_r2scan": {"lattice_angstrom": [[4.01, 5.671, 0.0], [-4.01, 5.671, 0.0], [0.054, -2.488, 37.56]], "species": ["In", "In", "Y", "Y", "As", "Y", "Y", "Ga", "As", "Y", "As", "As", "Ga", "Ga", "Ga", "Ga", "As", "As", "Ga", "As", "Ga", "As", "Ga", "As", "Ga", "As", "Ga", "As", "Ga", "As", "Ga", "As", "Ga", "As", "Ga", "As", "Ga", "As", "Ga", "As", "Ga", "As", "Ga", "As", "Ga", "As", "As", "As", "Ga", "Ga", "Ga", "Ga", "As", "As", "As", "As", "Y", "Y", "Y", "Y", "In", "In", "In", "In", "Y", "Y", "In", "In", "Y", "Y"], "cartesian_positions_angstrom": [[2.215, 7.97, -15.35], [-1.887, 7.682, -14.955], [0.067, 4.871, -15.387], [0.261, 10.426, -14.985], [2.032, 5.847, -13.778], [0.068, 1.544, -12.516], [0.146, 7.376, -12.491], [-0.966, 4.399, -12.559], [0.655, 10.062, -11.939], [1.856, 4.238, -11.537], [2.059, 7.087, -10.186], [-2.005, 7.338, -10.118], [-0.229, 5.602, -10.118], [0.122, 11.374, -9.862], [2.041, 8.4, -8.09], [-2.018, 8.567, -7.997], [-0.044, 4.282, -8.038], [0.062, 9.885, -7.967], [0.0, 0.0, -6.015], [-2.005, 7.088, -6.015], [0.0, 5.671, -6.015], [2.005, 7.088, -6.015], [2.005, 2.835, -4.01], [0.0, 9.924, -4.01], [-2.005, 2.835, -4.01], [0.0, 4.253, -4.01], [-4.01, 5.671, -2.005], [-2.005, 7.088, -2.005], [0.0, 5.671, -2.005], [2.005, 7.088, -2.005], [2.005, 2.835, 0.0], [0.0, 9.924, 0.0], [-2.005, 2.835, 0.0], [0.0, 4.253, 0.0], [0.0, 0.0, 2.005], [-2.005, 7.088, 2.005], [0.0, 5.671, 2.005], [2.005, 7.088, 2.005], [-2.005, 8.506, 4.01], [0.0, 9.924, 4.01], [-2.005, 2.835, 4.01], [0.0, 4.253, 4.01], [0.0, 0.0, 6.015], [-2.005, 7.088, 6.015], [0.0, 5.671, 6.015], [2.005, 7.088, 6.015], [-0.006, 9.869, 7.964], [-0.005, 4.212, 7.99], [2.002, 8.459, 8.059], [-2.014, 8.46, 8.055], [-0.009, 11.27, 9.916], [0.0, 5.618, 9.958], [1.991, 7.134, 10.102], [-1.991, 7.126, 10.09], [-0.096, 10.308, 12.186], [-0.077, 4.684, 12.251], [0.035, 1.865, 12.221], [-0.005, 7.529, 12.398], [1.958, 4.764, 14.173], [-2.126, 4.695, 14.152], [-2.135, 7.584, 14.935], [2.558, 7.582, 14.984], [2.471, 5.709, 17.33], [-2.038, 5.728, 17.264], [0.197, 3.18, 17.296], [0.17, 8.25, 16.983], [-1.809, 8.105, 19.737], [-1.801, 2.283, 19.611], [-3.662, 5.019, 19.882], [0.096, 5.449, 19.883]]}}], "notes_on_the_results": {"notes": ["in cells 1, 2, 3 and 4 the two interfaces together are rich in the semiconductor's anions, as the search could choose among a face's endings and add atoms; a real contact with fewer to draw on could have another barrier", "at electron barriers under 0.23 eV the Fermi level is inside r²SCAN's own conduction band, whose electrons may hold the barrier up", "in all of its cells the two crystals have mixed, so the interface isn't abrupt: the barrier there is that of the mixed layer found, and not of the contact's own crystal and face, and the interface energy includes the heat of that reaction, as far as this thin cell and short search let it go", "the search could add or remove atoms at the chemical potentials given, as if from a reservoir, and the interface energy includes what that gained; had the two crystals been their only source, with pure elements left over, the same cells would give −0.08 J/m², or less if those elements reacted in turn", "the calculated gap is 0.2 to 0.4 eV narrower than the measured one"]}, "run_times": ["structure search with the learned potential PET-MAD, 5 runs (70 to 165 atoms): 244 to 986 s each on 16 vCPUs (AMD EPYC, Intel Xeon).", "r²SCAN relaxation in our DFT code, 3 runs (70 to 162 atoms): 80 to 308 s each on 16 vCPUs (AMD EPYC, Intel Xeon).", "r²SCAN single point in our DFT code (155 atoms): 309 s on 60 vCPUs (Intel Xeon).", "r²SCAN relaxation in our DFT code (165 atoms): 252 s on 60 vCPUs (AMD EPYC).", "r²SCAN single point in our DFT code, 2 runs (162 to 165 atoms): 87 to 209 s each on 60 vCPUs (AMD EPYC, Intel Xeon).", "r²SCAN single point in our DFT code (70 atoms): 56 s on 16 vCPUs (AMD EPYC)."]}